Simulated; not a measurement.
{"formula": "Hf2TiNiPd3As4", "space_group": "Pm", "property": "electric field gradients and quadrupole couplings", "method": {"name": "r²SCAN", "program": "our DFT code", "known_error": "In our tests on 74 crystals, 83 quadrupole couplings of various elements lay typically 10% from the measured ones, and within 25% four times in five, though small ones can be far off."}, "notes": ["The gradients are for atoms at rest. Vzz is the tensor's principal value of largest size. A coupling is the size of eQVzz/h, for the isotope's tabulated quadrupole moment Q (Stone, IAEA, INDC(NDS)-0833, 2021). A site's number counts its element's sites in the structure's order.", "Spin–orbit coupling is left out, which can move the gradients at and beside Hf. In our tests it moved some heavy elements' by next to nothing, and Bi's in Bi₂Se₃ by over half.", "The gradient at Ni is less sure than the known error says. In our repeats of gradients over 0.3 × 10²¹ V/m² that passed our other checks, our DFT code's and VASP's sizes differed by over a quarter at 17 of 48 sites of Ni and 12 of 44 of Ir, against 4% of all others."], "caution": "Some of these results are doubtful; see the notes after them.", "structure": {"cell": {"a": 6.451, "b": 3.832, "c": 7.56, "beta": 90.22}, "sites": [["Hf", "1a", 0, 0, 0], ["Hf", "1b", 0.0845, 0.5, 0.3827], ["Ti", "1a", 0.5032, 0, 0.8773], ["Ni", "1b", 0.1699, 0.5, 0.7498], ["Pd", "1a", 0.3898, 0, 0.2666], ["Pd", "1a", 0.9125, 0, 0.6326], ["Pd", "1b", 0.6875, 0.5, 0.1309], ["As", "1a", 0.3125, 0, 0.5903], ["As", "1a", 0.7917, 0, 0.3209], ["As", "1b", 0.2908, 0.5, 0.0484], ["As", "1b", 0.7688, 0.5, 0.8064]], "relaxed_in": "r²SCAN", "starting_structure": "a calculated one from the Open Quantum Materials Database"}, "values": {"sites": {"Hf1": {"Vzz_1e21_V_per_m2": -6.73, "asymmetry": 0.15, "isotope": "177Hf", "quadrupole_coupling_size_MHz": 548, "highest_NQR_line_MHz": 117}, "Hf2": {"Vzz_1e21_V_per_m2": 10.4, "asymmetry": 0.38, "isotope": "177Hf", "quadrupole_coupling_size_MHz": 846, "highest_NQR_line_MHz": 179}, "Ti": {"Vzz_1e21_V_per_m2": -1.89, "asymmetry": 0.36, "isotope": "49Ti", "quadrupole_coupling_size_MHz": 11.3, "highest_NQR_line_MHz": 2.38}, "Ni": {"Vzz_1e21_V_per_m2": 3.54, "asymmetry": 0.17, "isotope": "61Ni", "quadrupole_coupling_size_MHz": 13.9, "highest_NQR_line_MHz": 6.97}, "Pd1": {"Vzz_1e21_V_per_m2": null}, "Pd2": {"Vzz_1e21_V_per_m2": null}, "Pd3": {"Vzz_1e21_V_per_m2": null}, "As1": {"Vzz_1e21_V_per_m2": 12.8, "asymmetry": 0.71, "Vzz_axis": "at 54° to its shortest bond (to Ni)", "isotope": "75As", "quadrupole_coupling_size_MHz": 96.2, "highest_NQR_line_MHz": 52.0}, "As2": {"Vzz_1e21_V_per_m2": -2.06, "asymmetry": 0.97, "isotope": "75As", "quadrupole_coupling_size_MHz": 15.5, "highest_NQR_line_MHz": 8.88}, "As3": {"Vzz_1e21_V_per_m2": 6.19, "asymmetry": 0.32, "Vzz_axis": "towards a neighbouring Ni", "isotope": "75As", "quadrupole_coupling_size_MHz": 46.6, "highest_NQR_line_MHz": 23.7}, "As4": {"Vzz_1e21_V_per_m2": 10.2, "asymmetry": 0.09, "Vzz_axis": "towards a neighbouring Pd", "isotope": "75As", "quadrupole_coupling_size_MHz": 76.7, "highest_NQR_line_MHz": 38.4}}}, "ground_state": {"method": "r²SCAN", "program": "our DFT code", "energy_above_hull_meV_per_atom": 13, "magnetic_order": "none"}, "notes_on_the_results": {"notes": ["In 10²¹ V/m², Vzz comes out as −3.86 (asymmetry 0.80) at Pd1, −3.6 (asymmetry 0.40) at Pd2 and +1.78 (asymmetry 0.56) at Pd3. That isn't given as a value, since it's what is left of large parts that cancel, on which our codes have disagreed.", "By Löwdin's projections, As1's p orbital along the axis of Vzz holds 1.17 electrons, and the two across it 1.31 each on average; As3's p orbital along the axis of Vzz holds 1.29 electrons, and the two across it 1.31 each on average; As4's p orbital along the axis of Vzz holds 1.21 electrons, and the two across it 1.31 each on average. These counts move charge from anions to cations, so they compare only between sites with like neighbours, and to about 0.03 electron. In our tests an imbalance of under 0.2 electron followed the gradient poorly.", "At Hf1, Hf2, Ti and Ni, a coarser mesh of k-points may change the gradient by up to a quarter, or by 0.04 × 10²¹ V/m² where it is small.", "Where the asymmetry is near 1, Vzz's sign and axis say little."]}, "run_times": {"this_property": ["Our DFT code, r²SCAN single point with electric field gradients, 2 runs (11 atoms): 32 s (480 k-points) and 60 s (1,008 k-points) on 16 vCPUs (AMD EPYC).", "Our DFT code, r²SCAN single point (11 atoms, 480 k-points): 36 s on 16 vCPUs (AMD EPYC).", "Together these used 34 vCPU-minutes."]}}